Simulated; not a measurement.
{"material": "amorphous SiO₂/largely crystalline HfO₂ with an oxide layer of U, at 10.9×10¹⁴ cations/cm²", "family": "thinner and thicker dipole layers between amorphous silica and largely crystalline hafnia", "design": {"dopant": "U", "codopant": null, "share": 50, "cations": 12}, "added_cations_1e14_per_cm2": {"U": 10.88}, "method": "Learned potentials made this structure. NEP89 quenched the two films, and PET-MAD relaxed them, and then, with every mass set to 25 u, melted the middle of the stack at 5000 K, held it at 3200 K for 4.5 ps, cooled it to 1400 K in 9 ps and then to 100 K, and relaxed it. r²SCAN at 500 eV (PAW, Γ point, dipole correction) then relaxed it for up to 12 steps, towards 0.12 eV/Å. Atoms tagged 0 stayed where the potentials put them, and those tagged 2 moved as one body. The undoped stacks' and crystalline oxides' values were calculated beforehand in the DFT code, with the same PAW files. A threshold shift is the vacuum step of a blank, which is the same stack with a layer of HfO₂, less this stack's. The blank's layer has as many cations as this one. What HSE06 adds to the blank is taken from a blank with eight. No cell was tested for whether bonds still join the silica to the hafnia.", "check_against_measurements": "At this dose the method failed its check. With La, Al and Y, mean shifts from the blank were 0.37 V off, where predicting no shift gives 0.29, though the three came out in the measured order. From the stack with no layer, which wasn't the check's zero, they were 0.20 V off. The measured values were interpolated or scaled from other doses, and the other elements and quantities are unchecked at this one. No measured shift was compared for U.", "limits": "There is no silicon channel, gate metal or fixed charge, and the layer was put at the interface by hand. The potentials have no explicit long-range electrostatics. PET-MAD's energies favour large dipoles more than r²SCAN's do, so it probably exaggerates differences between layers. The slab's free faces can set its gap. The melt's height is fixed by an assumed volume for each oxide, which the added thickness mostly repeats.", "note": "This is one small glass. Its step scatters from glass to glass by 0.6 to 1.2 V, depending on the layer, so only the mean of many is a prediction. A state's shares are as the DFT code divides it among the atoms, and another division would give other shares.", "zero_of_the_shifts": "The blank only adds HfO₂ to HfO₂, which should shift nothing, yet its vacuum step lies 0.41 ± 0.05 V from that of the stack with no layer, for an unknown cause. So the zero of these shifts is unsure by about that much, and those from the blank were mostly more negative than the measured ones. This layer's mean shift is negative from the blank and positive from the stack with no layer, so the calculation doesn't show which way it moves a threshold.", "threshold_shift_of_all_cells_V": {"mean": -0.301, "standard_error": 0.068, "cells": 117, "mean_from_the_stack_with_no_layer": 0.096}, "r2SCAN": {"vacuum_step_hafnia_less_silica_eV": -1.282, "slab_gap_eV": 1.666, "highest_filled_state_shares": {"O": 0.74, "Si": 0.0, "Hf": 0.02, "U": 0.24}, "lowest_empty_state_shares": {"O": 0.1, "Si": 0.0, "Hf": 0.0, "U": 0.9}, "threshold_shift_V": -0.391, "largest_force_left_eV_per_angstrom": 0.351, "dopants": {"U": {"effective_coordination_number": 3.94, "oxygen_bond_angstrom": 1.974, "share_of_its_oxygens_on_Si": 0.25, "share_of_its_oxygens_on_Hf": 0.35}}, "Si_O_Si_bridges": 40, "oxygens_on_one_Si": 16, "O_O_bonds": 0}, "structure_from_the_learned_potentials": {"cell_angstrom": [10.5, 10.5, 33.0], "elements": "O O O O O Si Si O Si Si Si Si O O O O O O Si O O O Si O Si Si O Si Si O O O O O O Si O O O O Si O O O O Si Si Si O O O Si Si Si O O O O O O O Si O O O Si O O Si Si O O Hf O O O Hf Hf O O O O Hf O O Hf O O Hf O Hf O O O Hf O O O O O Hf Hf O O O O O O O Hf O O O O O O O Hf Hf Hf Hf O O O O O Hf O O Hf Hf O O Hf Hf O O Hf Hf O Hf Hf O O U O O O O O O U O O U O O U O O O O O O U O O O O O U O O O O O O U U O O O O U U O O U O U O O", "tags": "000111011101001011000011101100111010001100010100101011000010011110001111122112112121112111222211122221122222211211121122211122222212112112111221111111111111111111111111111111111111111111111111", "positions_angstrom": [[0.65, 7.372, 8.779], [7.923, 1.244, 9.008], [8.606, 9.774, 5.995], [10.454, 3.963, 12.235], [2.936, 10.173, 10.914], [7.845, 6.641, 10.179], [7.054, 9.508, 6.437], [6.501, 6.769, 11.064], [8.185, 2.787, 9.388], [1.666, 7.762, 16.802], [3.577, 5.791, 7.37], [3.976, 2.892, 13.051], [9.646, 9.429, 8.302], [1.666, 3.479, 5.443], [1.085, 9.756, 15.166], [0.365, 2.667, 7.541], [9.937, 6.14, 13.263], [0.988, 4.139, 15.024], [6.63, 6.561, 7.173], [2.725, 1.775, 7.064], [2.504, 6.864, 6.771], [7.392, 6.573, 8.617], [0.468, 3.025, 10.952], [0.882, 1.499, 11.348], [6.641, 4.218, 14.267], [6.426, 0.661, 8.745], [5.773, 0.599, 10.204], [9.13, 5.01, 12.426], [10.016, 9.482, 6.734], [9.395, 3.806, 5.67], [9.649, 2.956, 10.035], [8.643, 5.415, 10.918], [4.595, 2.264, 11.685], [0.58, 0.2, 6.551], [5.264, 3.759, 13.574], [1.262, 1.297, 7.554], [8.175, 3.65, 7.983], [7.003, 2.709, 5.744], [6.979, 2.974, 10.516], [4.314, 5.116, 10.848], [0.353, 3.848, 6.394], [1.536, 0.612, 8.983], [5.041, 6.431, 7.461], [8.395, 9.39, 14.98], [3.737, 4.37, 6.624], [4.957, 6.5, 11.403], [5.783, 1.675, 6.053], [3.136, 2.977, 6.059], [4.838, 1.188, 21.88], [4.432, 2.27, 5.326], [4.076, 7.724, 10.691], [7.929, 3.869, 6.396], [2.709, 5.088, 10.367], [1.47, 0.227, 10.525], [6.676, 9.743, 8.01], [6.801, 7.912, 6.268], [5.627, 1.62, 7.687], [6.175, 0.134, 5.611], [1.443, 9.499, 12.798], [0.434, 5.36, 7.011], [0.163, 8.031, 6.318], [10.167, 8.474, 9.479], [1.933, 6.144, 11.332], [1.871, 7.234, 13.613], [9.266, 1.819, 14.234], [0.928, 6.899, 7.224], [2.892, 5.455, 8.801], [7.207, 5.324, 6.286], [6.095, 1.78, 11.31], [5.721, 2.204, 16.285], [1.757, 3.744, 10.279], [3.86, 9.46, 13.736], [1.522, 0.022, 23.548], [1.575, 0.202, 25.661], [10.319, 8.307, 27.671], [6.83, 6.61, 24.04], [5.129, 5.171, 23.536], [3.322, 1.618, 26.145], [9.332, 10.199, 18.946], [3.351, 5.535, 15.109], [6.823, 0.249, 27.616], [3.373, 4.107, 23.929], [10.32, 6.867, 26.148], [6.728, 1.36, 23.892], [3.881, 2.597, 19.59], [10.209, 7.905, 22.308], [5.07, 7.982, 25.858], [3.388, 1.341, 24.051], [1.58, 5.23, 23.538], [10.301, 9.325, 23.8], [5.071, 9.455, 27.246], [8.582, 5.453, 25.662], [3.321, 0.249, 27.618], [8.568, 7.979, 25.86], [6.861, 7.887, 22.451], [10.362, 1.335, 23.98], [6.162, 1.866, 17.804], [6.817, 8.308, 27.674], [5.071, 2.733, 25.854], [6.823, 5.498, 27.617], [5.071, 4.204, 27.245], [6.842, 2.586, 22.19], [4.383, 3.093, 16.439], [10.324, 5.498, 27.621], [3.321, 5.5, 27.619], [3.322, 8.309, 27.672], [8.582, 0.202, 25.662], [1.574, 5.452, 25.662], [10.323, 0.247, 27.619], [3.366, 2.665, 22.479], [1.723, 1.391, 22.097], [8.572, 2.73, 25.859], [6.818, 9.324, 23.884], [10.331, 6.577, 24.002], [1.816, 3.866, 22.022], [1.571, 7.98, 25.861], [5.208, 9.077, 21.94], [8.094, 1.403, 18.589], [3.32, 6.869, 26.147], [6.819, 6.869, 26.148], [1.572, 9.454, 27.247], [8.521, 6.609, 22.076], [10.498, 1.54, 20.206], [8.613, 1.371, 22.096], [5.076, 0.206, 25.661], [10.323, 3.057, 27.669], [8.572, 9.453, 27.247], [6.82, 3.059, 27.67], [1.574, 2.73, 25.857], [1.574, 4.203, 27.246], [8.551, 5.181, 23.501], [3.324, 3.058, 27.671], [6.832, 4.079, 23.799], [5.089, 10.444, 23.524], [6.82, 1.62, 26.146], [5.612, 9.979, 19.247], [8.502, 9.106, 22.004], [8.575, 4.204, 27.246], [8.607, 10.497, 23.544], [5.605, 0.802, 15.45], [1.46, 5.218, 13.488], [10.323, 1.617, 26.145], [5.072, 5.454, 25.66], [8.389, 3.845, 21.895], [3.332, 7.888, 22.025], [1.951, 6.336, 17.522], [6.389, 5.635, 14.961], [5.08, 3.728, 22.032], [1.687, 3.649, 17.716], [3.195, 7.804, 20.22], [9.12, 2.925, 18.249], [2.678, 8.384, 11.98], [3.067, 8.223, 16.107], [1.468, 9.196, 21.95], [0.812, 5.957, 19.551], [2.523, 5.234, 19.747], [4.67, 5.711, 17.373], [4.786, 1.019, 19.535], [5.188, 6.568, 22.051], [5.737, 8.297, 15.48], [6.876, 3.005, 15.382], [0.051, 8.03, 20.272], [9.07, 4.525, 16.02], [3.427, 1.722, 14.048], [3.244, 4.544, 17.49], [1.405, 6.536, 21.962], [10.436, 4.216, 20.442], [0.559, 9.337, 10.512], [8.898, 7.863, 10.254], [9.8, 6.122, 18.641], [7.79, 0.696, 14.574], [2.768, 3.914, 12.771], [9.485, 9.004, 12.747], [3.277, 0.541, 16.968], [6.805, 1.842, 20.201], [3.266, 6.648, 23.889], [0.56, 1.604, 16.535], [10.361, 2.741, 21.8], [10.08, 3.079, 16.268], [3.331, 9.308, 23.658], [7.9, 4.316, 13.232], [1.188, 8.786, 17.926], [4.608, 6.838, 12.942], [10.372, 8.441, 14.204], [3.327, 10.455, 15.245], [8.28, 1.052, 16.564], [0.396, 7.372, 15.827], [4.686, 6.878, 15.19], [6.896, 1.202, 12.612], [0.671, 10.044, 19.521], [2.484, 0.008, 19.673], [10.318, 4.067, 23.545]]}, "structure_after_r2SCAN": {"cell_angstrom": [10.5, 10.5, 33.0], "elements": "O O O O O Si Si O Si Si Si Si O O O O O O Si O O O Si O Si Si O Si Si O O O O O O Si O O O O Si O O O O Si Si Si O O O Si Si Si O O O O O O O Si O O O Si O O Si Si O O Hf O O O Hf Hf O O O O Hf O O Hf O O Hf O Hf O O O Hf O O O O O Hf Hf O O O O O O O Hf O O O O O O O Hf Hf Hf Hf O O O O O Hf O O Hf Hf O O Hf Hf O O Hf Hf O Hf Hf O O U O O O O O O U O O U O O U O O O O O O U O O O O O U O O O O O O U U O O O O U U O O U O U O O", "tags": "000111011101001011000011101100111010001100010100101011000010011110001111122112112121112111222211122221122222211211121122211122222212112112111221111111111111111111111111111111111111111111111111", "positions_angstrom": [[0.65, 7.372, 8.779], [7.923, 1.244, 9.008], [8.606, 9.774, 5.995], [10.413, 3.961, 12.266], [2.903, 10.2, 10.957], [7.839, 6.66, 10.181], [7.054, 9.508, 6.437], [6.501, 6.816, 11.077], [8.2, 2.79, 9.374], [1.624, 8.13, 16.875], [3.577, 5.791, 7.37], [3.995, 3.077, 13.025], [9.646, 9.429, 8.302], [1.666, 3.479, 5.443], [1.138, 10.011, 15.141], [0.365, 2.667, 7.541], [9.98, 6.123, 13.32], [1.062, 4.158, 15.121], [6.63, 6.561, 7.173], [2.725, 1.775, 7.064], [2.504, 6.864, 6.771], [7.392, 6.573, 8.617], [0.452, 3.063, 10.967], [0.87, 1.528, 11.349], [6.586, 4.466, 14.297], [6.426, 0.661, 8.745], [5.804, 0.664, 10.235], [9.126, 5.056, 12.458], [10.016, 9.482, 6.734], [9.395, 3.806, 5.67], [9.664, 2.972, 10.015], [8.65, 5.456, 10.943], [4.64, 2.419, 11.687], [0.58, 0.2, 6.551], [5.224, 3.984, 13.595], [1.262, 1.297, 7.554], [8.175, 3.65, 7.983], [7.003, 2.709, 5.744], [7.016, 3.027, 10.503], [4.291, 5.21, 10.871], [0.353, 3.848, 6.394], [1.536, 0.612, 8.983], [5.041, 6.431, 7.461], [8.587, 9.828, 14.948], [3.737, 4.37, 6.624], [4.944, 6.6, 11.397], [5.783, 1.675, 6.053], [3.136, 2.977, 6.059], [4.746, 1.812, 21.97], [4.432, 2.27, 5.326], [4.079, 7.82, 10.685], [7.929, 3.869, 6.396], [2.691, 5.165, 10.379], [1.442, 0.25, 10.524], [6.676, 9.743, 8.01], [6.801, 7.912, 6.268], [5.627, 1.62, 7.687], [6.175, 0.134, 5.611], [1.321, 9.555, 12.76], [0.434, 5.36, 7.011], [0.163, 8.031, 6.318], [10.166, 8.471, 9.472], [1.918, 6.27, 11.309], [1.882, 7.322, 13.654], [9.295, 2.102, 14.445], [0.928, 6.899, 7.224], [2.892, 5.455, 8.801], [7.207, 5.324, 6.286], [6.123, 1.872, 11.319], [5.584, 2.55, 16.392], [1.735, 3.819, 10.332], [3.809, 9.574, 13.716], [1.624, 0.692, 23.694], [1.648, 0.945, 25.799], [10.392, 9.05, 27.809], [6.913, 7.32, 24.175], [5.219, 5.856, 23.686], [3.396, 2.362, 26.282], [9.18, 10.668, 18.905], [3.314, 5.773, 15.298], [6.897, 0.992, 27.754], [3.439, 4.841, 24.05], [10.394, 7.61, 26.285], [6.781, 2.083, 23.972], [3.861, 3.275, 19.672], [10.296, 8.641, 22.42], [5.144, 8.725, 25.995], [3.456, 2.077, 24.19], [1.609, 5.917, 23.709], [10.367, 10.07, 23.918], [5.145, 10.198, 27.384], [8.656, 6.197, 25.8], [3.395, 0.993, 27.755], [8.642, 8.723, 25.998], [6.94, 8.59, 22.594], [10.428, 2.088, 24.055], [6.04, 2.237, 17.916], [6.891, 9.051, 27.812], [5.144, 3.476, 25.992], [6.896, 6.241, 27.754], [5.145, 4.948, 27.382], [6.944, 3.318, 22.296], [4.266, 3.447, 16.563], [10.398, 6.242, 27.759], [3.395, 6.243, 27.757], [3.396, 9.053, 27.81], [8.656, 0.945, 25.8], [1.647, 6.195, 25.8], [10.397, 0.991, 27.757], [3.419, 3.372, 22.623], [1.781, 2.065, 22.221], [8.645, 3.474, 25.997], [6.904, 10.034, 24.032], [10.423, 7.325, 24.13], [1.818, 4.528, 22.215], [1.644, 8.723, 25.998], [5.278, 9.75, 22.129], [7.941, 1.829, 18.758], [3.393, 7.613, 26.284], [6.892, 7.612, 26.285], [1.645, 10.198, 27.384], [8.624, 7.305, 22.203], [10.516, 1.842, 20.337], [8.678, 2.059, 22.193], [5.15, 0.949, 25.799], [10.397, 3.801, 27.806], [8.645, 10.197, 27.384], [6.893, 3.802, 27.808], [1.648, 3.474, 25.995], [1.647, 4.947, 27.384], [8.646, 5.904, 23.651], [3.397, 3.801, 27.809], [6.93, 4.786, 23.91], [5.153, 11.148, 23.674], [6.894, 2.364, 26.284], [5.524, 10.568, 19.5], [8.571, 9.811, 22.138], [8.648, 4.947, 27.384], [8.658, 11.197, 23.678], [5.573, 1.117, 15.569], [1.407, 5.269, 13.594], [10.396, 2.36, 26.282], [5.146, 6.198, 25.798], [8.526, 4.529, 22.039], [3.414, 8.552, 22.212], [1.896, 6.77, 17.726], [6.342, 5.895, 14.979], [5.154, 4.386, 22.181], [1.643, 4.1, 17.882], [3.287, 8.458, 20.4], [8.99, 3.319, 18.369], [2.639, 8.404, 12.007], [3.066, 8.493, 16.184], [1.616, 9.803, 22.175], [0.873, 6.606, 19.806], [2.578, 5.779, 19.885], [4.666, 6.084, 17.539], [4.67, 1.615, 19.719], [5.264, 7.234, 22.196], [5.685, 8.559, 15.414], [6.766, 3.308, 15.475], [0.194, 8.694, 20.374], [9.164, 4.618, 16.019], [3.466, 1.899, 14.019], [3.236, 4.956, 17.74], [1.443, 7.156, 22.06], [10.572, 4.539, 20.484], [0.558, 9.347, 10.501], [8.89, 7.882, 10.242], [9.807, 6.638, 18.977], [7.716, 1.088, 14.734], [2.752, 4.063, 12.774], [9.375, 8.802, 12.754], [3.192, 0.878, 16.835], [6.75, 2.448, 20.351], [3.322, 7.375, 24.027], [0.481, 1.713, 17.243], [10.447, 3.343, 21.999], [10.146, 3.221, 16.512], [3.425, 10.034, 23.858], [7.843, 4.468, 13.27], [1.166, 9.277, 17.896], [4.561, 6.958, 12.937], [10.369, 8.697, 14.223], [3.354, 10.645, 15.205], [8.164, 1.433, 16.672], [0.395, 7.666, 15.906], [4.624, 7.126, 15.208], [6.903, 1.394, 12.684], [0.607, 10.754, 19.266], [2.474, 0.694, 19.574], [10.378, 4.788, 23.746]]}, "run_times": ["melt and quench of 2 cells with the learned potential PET-MAD, 64 runs (192 atoms): 3,184 to 7,906 s each on 4 vCPUs (AMD EPYC, Intel Xeon).", "r²SCAN relaxation, 128 runs (192 atoms): 1,016 to 10,690 s each on 16 vCPUs (AMD EPYC, Intel Xeon).", "HSE06 single point, 4 runs (192 atoms): 844 to 1,442 s each on 16 vCPUs (AMD EPYC)."]}